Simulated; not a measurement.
{"step": "Ta(NH)I4* + H* → Ta(NH)I3* + HI*", "face": "ε-TaN(10-11)", "about": "Part of a network of reactions for the thermal atomic layer deposition of TaN on itself. The slab was cut from the crystal at rev-vdW-DF2's lattice (a = 5.210, c = 2.913 Å), and is 9.2 Å thick, with its lowest 58% of atoms held and N outermost. In rev-vdW-DF2 it had the lowest surface energy of 12 endings with the film's own formula, of 4 low-index faces that aren't polar, each in its smallest cell. In rev-vdW-DF2's tests of this slab with Cl, CO and an adatom, a finer k-mesh than the energies' moved an energy of adsorption by up to 0.02 eV (0.7%), a wider cell (where the site was the same) by 0.006 eV (0.3%), and more held layers by 0.03 eV (1.1%), where the percentages are of those energies' mean size. Vibrations are taken on a rigid slab, so by the reduced mass the stretch of a bond to one of its N, other than H's, can be a quarter or more too low. The film is taken to be this form of the crystal, though it may grow in another, or be amorphous.", "method": "Plane-wave PAW DFT in our DFT code. rev-vdW-DF2 made the structures and vibrations, from starts that learned potentials proposed, and r²SCAN+rVV10, optB88-vdW and RPBE are single points on those structures. optB88-vdW is close kin to rev-vdW-DF2, so their agreement shows little, and RPBE has no dispersion, so it binds large fragments too weakly. A star marks what is adsorbed. Each fragment is alone in its cell on a clean face, where a film that grows is crowded and rough. Energies are electronic, with no zero-point energy unless they say so. The slab is Ta48N48, with its lowest 56 atoms held, in a cell of 1.12 nm² by 27.5 Å, with a dipole correction. Its k-mesh is 2×2 shifted for structures and 3×3 shifted for energies, which are extrapolated from a Gaussian smearing of 0.2 eV. Each energy had a search for lower electronic states. rev-vdW-DF2's also tested for a magnet, and the other methods have spin only where it found one. Wavenumbers are with the slab held still, so by the reduced mass the stretch of a bond to one of its atoms is too low, by up to about half where that atom is much the lighter. Reactants and products are each at their lowest found, and apart, from runs that aren't among those timed here. Atoms count as bonded within 1.22 times the sum of their covalent radii plus 0.1 Å, and hollows of different stacking aren't told apart.", "search": "The learned potential PET-MAD began 36 scans and 80 guesses with the bonds half made, and refined the lowest, which it also tried at 24 other places. Another learned potential climbed from 32 copies of the lowest tops. DFT tried 1 of the lowest paths, and a lower one may exist. Moves between sites and conformers are taken to be faster than the step. One calculator jumped between all these structures, which is the likely cause of any warning on its trajectory's energy.", "known_errors": ["Against 15 barriers of small molecules on Ru, Rh, Ir and NiAl, derived from measurements (three are those of functionals that match molecular beams, one of them RPBE), the mean absolute error was 0.41 eV (46% of the mean size) in rev-vdW-DF2, 0.50 (55%) in r²SCAN+rVV10, 0.35 (39%) in optB88-vdW and 0.16 (18%) in RPBE. On average rev-vdW-DF2 put the 7 from the gas 0.56 eV (77%) too low, the 5 splittings on the surface 0.29 eV (31%) too low and the 3 recombinations 0.28 eV (22%) too high. In rev-vdW-DF2, 29 differences between them of over 0.2 eV (0.87 on average) were 58% off, and 86% had the right sign. So rev-vdW-DF2 missed our pass mark (0.2 eV and 25%, with differences under 50% off and 85% right in sign). RPBE met it. Trends between faces are barely tested. No measured case had a halogen, a precursor or a large ligand, or was on Mo or a silicide.", "In all 26 whole reactions that were checked against tabulated enthalpies (of metal halides, carbonyls and RuO₄), all four methods put the way from the gaseous precursor to the film too far uphill, by a mean 1.6 to 1.9 eV a molecule (47% to 57% of the mean size). Their spread doesn't show this error, and how it's shared among the steps is unknown.", "A random 162 steps were searched again on PET-MAD alone, about three times as hard and from another seed. In rev-vdW-DF2 its top was over 0.1 eV lower (about 14% of a typical barrier) in 24, and that much higher in 11. Only 10 of the lower ones were converged saddles that lead to the products, and those were at most 0.5 eV lower.", "As a test of the program alone, VASP made r²SCAN+rVV10 single points on the same structures for 1099 steps of smaller fragments without spin. Its barriers differed from our DFT code's by a mean 0.004 eV (0.6% of their mean size), and by at most 0.03."], "outcome": "The top is a saddle that was converged on DFT's forces, with a negative curvature along its mode. DFT relaxations from its two sides gave the structures before and after it. Those could stop at 0.05 eV/Å, so either may be a shelf and no true minimum.", "top_above_the_reactants_eV": {"rev-vdW-DF2": 2.89, "r²SCAN+rVV10": 3.06, "optB88-vdW": 2.93, "RPBE": 2.84, "range": "0.22 eV, 8% of their mean size (0.17 eV without RPBE)"}, "reaction_energy_eV": {"rev-vdW-DF2": 2.19, "r²SCAN+rVV10": 2.4, "optB88-vdW": 2.21, "RPBE": 1.8, "range": "0.60 eV, 28% of their mean size (0.21 eV without RPBE)", "signs": "agree"}, "rates": {"about": "By transition-state theory, at kT/h over the highest in free energy of the top and the two sides, with no tunnelling, diffusion or count of equivalent paths. Where two fragments meet, a constant is per site, and is to be multiplied by both coverages. The adsorbate's atoms vibrate harmonically on a rigid slab, with imaginary modes and those under 50 cm⁻¹ raised to that, which understates the entropy of what is loosely bound.", "°C": [200, 300, 400], "forward": {"rev-vdW-DF2_zero_point_change_to_the_top_eV": -0.09, "rev-vdW-DF2_prefactor_over_the_top_at_300_°C_per_s": "2.9e+13", "log10_rate_constant_per_s": {"rev-vdW-DF2": [-16.4, -11.2, -7.4], "r²SCAN+rVV10": [-18.3, -12.7, -8.7], "optB88-vdW": [-16.8, -11.5, -7.7], "RPBE": [-15.9, -10.7, -7.0], "range": [2.4, 2.0, 1.7], "range_without_RPBE": [1.9, 1.5, 1.3]}}, "backward": {"rev-vdW-DF2_zero_point_change_to_the_top_eV": -0.03, "rev-vdW-DF2_prefactor_over_the_top_at_300_°C_per_s": "2.8e+12", "log10_rate_constant_per_s": {"rev-vdW-DF2": [5.3, 6.6, 7.5], "r²SCAN+rVV10": [5.6, 6.9, 7.7], "optB88-vdW": [5.1, 6.4, 7.3], "RPBE": [1.7, 3.6, 5.0], "range": [3.9, 3.3, 2.7], "range_without_RPBE": [0.5, 0.5, 0.4]}}}, "in_rev-vdW-DF2": {"apart": {"Ta(NH)I4*": "Ta to 1 N and 2 Ta; I to 1 Ta (×2); I to 2 Ta; N to 2 Ta", "H*": "H to 2 Ta", "Ta(NH)I3*": "Ta to 1 N and 2 Ta; I to 2 Ta; N to 1 Ta", "HI*": "I to 2 Ta"}, "along_the_path": {"before": {"eV_against_the_top_on_the_structures_mesh": -1.32, "parting_Ta1–I5_Å": 3.1, "forming_I5–H8_Å": 2.62, "bonded": "Ta to 1 N and 2 Ta; I to 1 Ta (×3); N to 2 Ta; H to 1 N"}, "top": {"eV_against_the_top_on_the_structures_mesh": 0.0, "parting_Ta1–I5_Å": 3.73, "forming_I5–H8_Å": 1.74, "bonded": "Ta to 1 N and 2 Ta; I to 1 Ta (×3); N to 2 Ta"}, "after": {"eV_against_the_top_on_the_structures_mesh": -0.44, "parting_Ta1–I5_Å": 4.71, "forming_I5–H8_Å": 1.72, "bonded": "Ta to 1 N and 2 Ta; I to 1 Ta (×3); N to 2 Ta"}}, "at_the_top": {"bonds_to_the_slab_Å": {"Ta1–N(s)": [2.01], "Ta1–Ta(s)": [2.9, 2.99], "I2–Ta(s)": [2.85], "I3–Ta(s)": [2.88], "I5–Ta(s)": [2.94], "N6–Ta(s)": [2.22, 2.24]}, "own_bonds_Å": {"Ta1–I2": 3.01, "Ta1–I3": 2.95, "Ta1–I4": 2.76, "Ta1–N6": 1.98, "N6–H7": 1.03, "I5–H8": 1.74}, "bader_charge_e": -0.7, "bader_charges_e": {"Ta1": 1.73, "I2": -0.44, "I3": -0.45, "I4": -0.51, "I5": -0.11, "N6": -1.4, "H7": 0.37, "H8": 0.11}, "work_function_eV": {"clean": 4.28, "with_it": 4.66}, "d_band_centre_of_the_bonded_atoms_when_clean_eV": 0.88, "largest_move_of_a_slab_atom_Å": 0.2, "wavenumbers_cm-1": "664i 11 30 36 40 45 45 68 79 88 97 110 115 123 138 202 334 402 454 610 656 760 1332 3309", "structure_Å": "Ta1 0.00 0.00 1.67; I2 -2.77 1.06 2.20; I3 2.22 -1.88 2.12; I4 0.27 0.33 4.40; I5 2.36 2.84 2.22; N6 -1.09 -1.34 0.71; H7 -1.70 -1.96 1.27; H8 1.25 3.23 0.95; Ta(s) 1.26 0.24 -0.93; Ta(s) -2.08 0.29 -0.46; N(s) -0.25 1.26 0.13; Ta(s) 3.39 -2.31 -0.48; Ta(s) 3.47 2.86 -0.51; Ta(s) -0.67 -2.37 -1.21"}}, "doubts": ["Some of these results are doubtful; see the notes after them."], "notes_on_the_results": {"doubts": ["Ta(NH)I3* has a pose 1.19 eV lower in rev-vdW-DF2 that counts as broken, though its Ta–I distance is only 3.69 Å, so its energy depends on where a bond is taken to end."]}, "run_times": ["a search for a fragment's poses with the learned potential PET-MAD (103 atoms): 1,013 s on 16 vCPUs (Intel Xeon).", "a search for a step's saddles with the learned potential PET-MAD (104 atoms): 3,325 s on 16 vCPUs (Intel Xeon).", "rev-vdW-DF2 search for a saddle and its ends in our DFT code, with the learned potential PET-MAD choosing the steps (104 atoms): 1,278 s on 16 vCPUs (Intel Xeon).", "rev-vdW-DF2 relaxation of a slab in our DFT code (96 atoms): 72 s on 16 vCPUs (AMD EPYC).", "rev-vdW-DF2 single point on a slab in our DFT code, with a search for lower electronic states, 3 runs (96 to 104 atoms): 88 to 1,091 s each on 16 vCPUs (AMD EPYC, Intel Xeon).", "r²SCAN+rVV10 single point on a slab in our DFT code, with a search for lower electronic states, 2 runs (96 to 104 atoms): 280 to 383 s each on 16 vCPUs (AMD EPYC, Intel Xeon).", "optB88-vdW single point on a slab in our DFT code, with a search for lower electronic states, 2 runs (96 to 104 atoms): 127 to 264 s each on 16 vCPUs (Intel Xeon).", "RPBE single point on a slab in our DFT code, with a search for lower electronic states, 2 runs (96 to 104 atoms): 103 to 141 s each on 16 vCPUs (AMD EPYC, Intel Xeon).", "searches for saddles and their ends with a learned potential, and not DFT (104 atoms): 34 s on one shared H100.", "rev-vdW-DF2 force constants of an adsorbate by finite differences in our DFT code, 2 runs (104 atoms): 749 to 1,796 s each on 16 vCPUs (AMD EPYC, Intel Xeon)."]}